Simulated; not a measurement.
{"formula": "Pd8Ga2P", "space_group": "C2/m", "property": "plasma frequency and Fermi velocity", "method": {"name": "r²SCAN", "program": "The DFT code and BoltzTraP2 26.3.1", "known_error": "In our tests on 28 metals, its plasma frequencies missed the measured ones by 13% in the median and were mostly too high, most of all in the magnets Fe and FeSn, at 1.7 and 2.6 times the measured."}, "notes": ["BoltzTraP2 interpolated the bands from 2684 irreducible k-points. The sums over the Fermi surface are at 300 K, without spin–orbit coupling. The plasma frequency is Drude's, unscreened. All electrons are taken to have one mean free path λ, which isn't calculated. Correlations that make electrons heavier are left out."], "structure": {"cell": {"a": 15.275, "b": 4.101, "c": 5.444, "beta": 106.76}, "sites": [["Pd", "4i", 0.098, 0, 0.4262], ["Pd", "4i", 0.149, 0, 0.9612], ["Pd", "4i", 0.2861, 0, 0.6983], ["Pd", "4i", 0.4775, 0, 0.2286], ["Ga", "4i", 0.3173, 0, 0.2773], ["P", "2a", 0, 0, 0]], "relaxed_in": "r²SCAN", "starting_structure": "a calculated one from the Alexandria database"}, "values": {"plasma_frequency_eV": 3.48, "rms_fermi_velocity_1e5_m_per_s": 4.8, "resistivity_times_mean_free_path_1e-16_ohm_m2": 21.2, "lowest_plasma_frequency_eV": 2.77, "highest_plasma_frequency_eV": 4.36, "resistivity_times_mean_free_path_along_best_axis_1e-16_ohm_m2": 14.2, "resistivity_times_mean_free_path_along_worst_axis_1e-16_ohm_m2": 30.0}, "ground_state": {"method": "r²SCAN", "program": "dft", "energy_above_hull_meV_per_atom": 24, "magnetic_order": "none"}, "notes_on_the_results": {"notes": ["The plasma frequency is 4.36 eV along b, 3.10 at 13° from c and 2.77 at 13° from the normal to the bc plane, with a root mean square of 3.48. On their own k-mesh, these sums have 0.30 states per eV and atom at the Fermi level.", "The resistivity times λ is 14.2 × 10⁻¹⁶ Ω m² along b, 26.3 at 9° from c and 30.0 at 9° from the normal to the bc plane, with a harmonic mean of 21.2."]}, "run_times": {"this_property": ["r²SCAN single point with band energies, 10 runs (11 atoms, 280 k-points): from 16 s (bands at 137 k-points) to 50 s (bands at 507 k-points) on 16 vCPUs (Intel Xeon), summing to 5.7 min.", "BoltzTraP2, band interpolation and Boltzmann transport, 4 runs (11 atoms, 5 bands): from 7 s (137 irreducible k-points) to 51 s (2,684 irreducible k-points) on 4 vCPUs (AMD EPYC), summing to 74 s.", "Together these used 95 vCPU-minutes."]}}